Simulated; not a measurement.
{"material": "amorphous Si₅₈Al₁₆Ti₁₅B₁₁ oxide", "nominal_atomic_percent": {"Al": 5.58, "B": 3.84, "O": 65.1, "Si": 20.24, "Ti": 5.24}, "how_its_cells_were_made": "The learned potential PET-MAD-S 1.6 cooled 6 melts of about 100 atoms (starting temperature 4300 to 4500 K) at 120 K/ps, with its pressure corrected to DFT's, to 45% of their starting temperature, and then to 300 K in a few ps. VASP, in r²SCAN+rVV10 without spin, then relaxed each glass's atoms and volume at 0 K. Springs kept the hot anions from pairing. So fast a quench leaves more disorder than a real glass has, and the composition may really crystallise or unmix.", "cell": "Number 3 of 6. One cell's values scatter about the glass's.", "atoms_in_the_cell": {"Al": 5, "B": 3, "O": 64, "Si": 20, "Ti": 6}, "structure": {"method": "A learned potential's quench, last relaxed in r²SCAN+rVV10 by our DFT code.", "cubic_cell_side_angstrom": 11.458, "positions_angstrom": {"Al": [[0.95, 4.03, 5.16], [0.41, 11.28, 8.73], [0.39, 9.27, 10.3], [10.42, 2.19, 5.52], [9.08, 4.53, 4.78]], "B": [[6.63, 1.87, 1.28], [2.68, 0.5, 2.7], [1.92, 1.51, 5.87]], "O": [[8.75, 2.66, 4.54], [5.66, 6.68, 2.47], [0.87, 2.4, 5.88], [3.76, 0.27, 8.67], [5.53, 2.05, 2.07], [6.41, 7.5, 0.07], [10.42, 4.04, 0.81], [10.82, 1.04, 4.26], [10.67, 5.75, 10.3], [0.13, 10.02, 4.54], [5.88, 3.17, 9.86], [2.48, 9.24, 2.12], [1.32, 1.28, 8.63], [7.37, 0.14, 4.26], [6.97, 2.92, 7.2], [1.36, 5.24, 0.4], [11.42, 10.81, 7.12], [4.46, 9.78, 10.21], [3.94, 2.4, 0.04], [1.45, 6.03, 9.1], [6.66, 1.34, 0.05], [8.15, 7.42, 2.23], [5.94, 7.7, 7.61], [7.79, 2.32, 1.94], [3.79, 11.19, 2.98], [10.86, 8.33, 6.29], [1.83, 6.82, 2.46], [6.08, 2.86, 4.72], [9.52, 1.91, 7.0], [4.93, 9.36, 1.37], [10.7, 6.45, 1.51], [8.37, 7.51, 6.76], [8.28, 3.26, 10.93], [9.79, 6.4, 4.89], [3.89, 4.81, 10.51], [2.9, 1.81, 2.39], [4.47, 8.65, 3.82], [7.39, 5.24, 0.99], [3.6, 6.73, 6.92], [4.03, 6.07, 4.4], [11.24, 8.08, 9.2], [6.32, 7.18, 5.01], [7.39, 0.36, 6.84], [3.23, 7.39, 0.36], [3.77, 9.22, 7.76], [6.8, 9.51, 5.87], [3.01, 1.74, 6.64], [10.54, 6.13, 7.59], [10.66, 4.01, 5.34], [1.85, 10.02, 9.39], [7.86, 1.46, 9.1], [4.09, 7.25, 9.47], [1.19, 4.25, 3.41], [9.03, 4.88, 2.99], [0.84, 8.35, 0.26], [1.38, 0.07, 2.67], [1.87, 0.43, 5.07], [9.25, 10.31, 5.65], [3.77, 4.19, 1.97], [7.6, 4.86, 5.61], [5.01, 4.58, 6.38], [10.98, 10.73, 10.08], [2.31, 4.76, 5.89], [3.43, 2.86, 8.92]], "Si": [[1.97, 7.97, 1.32], [3.73, 5.47, 5.91], [5.13, 7.16, 3.93], [4.36, 7.72, 7.91], [4.31, 3.27, 10.18], [3.96, 9.62, 2.64], [9.88, 7.08, 6.42], [6.41, 3.85, 6.01], [10.79, 9.91, 5.97], [8.01, 1.7, 7.5], [0.6, 0.05, 4.09], [4.03, 2.63, 1.63], [7.73, 10.81, 5.65], [3.43, 10.2, 9.01], [6.88, 7.97, 6.31], [2.83, 1.54, 8.23], [11.31, 6.52, 8.99], [6.9, 6.72, 1.42], [7.18, 2.3, 10.27], [11.17, 5.39, 0.33]], "Ti": [[4.83, 8.4, 11.3], [2.15, 5.05, 2.22], [7.31, 1.91, 3.85], [2.78, 6.15, 10.31], [8.64, 3.9, 1.1], [9.58, 6.58, 2.93]]}}, "density": {"method": "The volume that VASP's r²SCAN+rVV10 gave after the learned potential's quench.", "known_error": "It was 4% from the measured density (root mean square) in 45 oxide glasses and dense films.", "caution": "Some of these results are doubtful; see the notes after them.", "g_per_cm3": 2.25, "notes_on_the_results": {"caution": ["In this cell, 8.1% of the volume lies over 2.2 Å from any atom, where another cell of this glass has 2%. Such holes can put the density, the conductivity and the dielectric constants far under a dense film's."]}}, "thermal_conductivity": {"method": "Calculated by the harmonic theory of Allen and Feldman, in r²SCAN+rVV10 without spin, by our plane-wave PAW DFT code. That relaxed the cell's atoms again at its volume, to 0.003 eV/Å, and found its force constants by perturbation theory, at 500 eV and Γ. They were interpolated to 4×4×4 wavevectors, with the long-ranged forces of the Born charges. A mode's diffusivity sums its couplings to the others by the heat flux, and we gave that sum's delta function a Gaussian's standard deviation of 1.5 meV, which is four spacings of the lower half of the modes. The modes have Bose–Einstein statistics, and the structure is frozen at every temperature. Anharmonicity, the long free paths of sound waves, any electrons' heat and a film's interfaces are left out.", "known_error": "It usually reads low, and it failed its check on films. For about 55 bulk oxide glasses at room temperature, it gave a median 0.8 of the measured value, and 0.65 to 1.1 for eight in ten. About a quarter of those were measured as diffusivities, which we multiplied by our own heat capacities. For 19 oxide and nitride films the median was 0.8 too, but that range was 0.5 to 1.6, and it predicted the changes between one laboratory's films no better than assuming none. In–Zn and In–Ga–Zn oxides read 0.45 to 0.75, and no oxide of Hf or Zr could be checked. Other temperatures are nearly unchecked, and the cold values can be much lower still, as Si₃N₄'s was at 100 K.", "at_300_k_w_per_m_k": 0.719, "along_x_y_and_z_at_300_k_w_per_m_k": [0.734, 0.715, 0.707], "by_temperature_w_per_m_k": {"100 K": 0.365, "150 K": 0.502, "200 K": 0.597, "250 K": 0.667, "300 K": 0.719, "400 K": 0.79, "500 K": 0.834, "600 K": 0.863}}, "dielectric_response": {"method": "Perturbation theory in r²SCAN+rVV10 by our DFT code, on a shifted 2×2×2 mesh, with the ions' part from the harmonic modes at Γ. One soft mode can dominate that part in a cell.", "known_error": "These weren't themselves checked against measurements. In 356 oxide cells both constants were a median 2% above those of a method in VASP, whose static constant erred by about 25% against measured oxides. That one was 1.6 to 1.8 times too high for five of nine films with much La or Zr, and only 0.4 to 0.6 of the four highest measured constants, those of Nb₂O₅, SrTa₂O₆, LaLuO₃ and a bismuth borate.", "electronic_dielectric_constant": 2.37, "static_dielectric_constant": 4.71, "mean_born_charges_e": {"Al": 2.65, "B": 2.14, "O": -1.68, "Si": 3.32, "Ti": 3.57}}, "run_times": ["r²SCAN+rVV10 relaxation, perturbation theory with a field and Allen–Feldman sums in our DFT code (98 atoms): 450 s on 16 vCPUs (AMD EPYC)."]}